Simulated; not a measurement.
{"formula": "CsTl2(CO3)2", "space_group": "P-1", "property": "plasma frequency and Fermi velocity", "method": {"name": "r²SCAN", "program": "The DFT code and BoltzTraP2 26.3.1", "known_error": "In our tests on 28 metals, its plasma frequencies missed the measured ones by 13% in the median and were mostly too high, most of all in the magnets Fe and FeSn, at 1.7 and 2.6 times the measured."}, "notes": ["BoltzTraP2 interpolated the bands from 1522 irreducible k-points. The sums over the Fermi surface are at 300 K, without spin–orbit coupling. The plasma frequency is Drude's, unscreened. All electrons are taken to have one mean free path λ, which isn't calculated. Correlations that make electrons heavier are left out."], "caution": "Some of these results are doubtful; see the notes after them.", "structure": {"cell": {"a": 4.917, "b": 5.816, "c": 7.981, "alpha": 94.74, "beta": 104.88, "gamma": 113.14}, "sites": [["Cs", "1a", 0, 0, 0], ["Tl", "2i", 0.3549, 0.178, 0.5577], ["C", "2i", 0.0905, 0.5713, 0.7122], ["O", "2i", 0.1056, 0.3594, 0.7303], ["O", "2i", 0.1878, 0.431, 0.3396], ["O", "2i", 0.3275, 0.7828, 0.7455]], "relaxed_in": "r²SCAN", "starting_structure": "a calculated one from the Alexandria database"}, "values": {"plasma_frequency_eV": 1.87, "rms_fermi_velocity_1e5_m_per_s": 4.14, "resistivity_times_mean_free_path_1e-16_ohm_m2": 59.0, "lowest_plasma_frequency_eV": 0.08, "highest_plasma_frequency_eV": 2.37, "resistivity_times_mean_free_path_along_best_axis_1e-16_ohm_m2": 37.5, "resistivity_times_mean_free_path_along_worst_axis_1e-16_ohm_m2": null}, "ground_state": {"method": "r²SCAN", "program": "dft", "energy_above_hull_meV_per_atom": 50, "magnetic_order": "none"}, "notes_on_the_results": {"notes": ["The plasma frequency is 2.37 eV at 12° from the normal to the ac plane, 2.22 at 3° from a and 0.08 normal to the ab plane, with a root mean square of 1.87. On their own k-mesh, these sums have 0.14 states per eV and atom at the Fermi level.", "The resistivity times λ is 37.5 × 10⁻¹⁶ Ω m² at 2° from [1−10], 41.3 at 13° from [110] and 29000 normal to the ab plane, with a harmonic mean of 59.0. A product of over 999 isn't given as a value, since it is only rough, and the k-mesh's noise can make it far too low.", "A plasma frequency under 0.2 eV may be mostly the k-mesh's noise.", "The remaining notes are on the crystal's structure and ground state.", "The ground state's Fermi level lies about 1.2 eV below a gap of about 2.3 eV, with 1 hole between them for every 11 atoms."]}, "run_times": {"this_property": ["r²SCAN single point with band energies, 5 runs (11 atoms, 280 k-points): from 15 s (bands at 320 k-points) to 44 s (bands at 1,522 k-points) on 16 vCPUs (Intel Xeon), summing to 1.9 min.", "BoltzTraP2, band interpolation and Boltzmann transport, 3 runs (11 atoms, 2 bands): from 3 s (202 irreducible k-points) to 13 s (1,522 irreducible k-points) on 4 vCPUs (AMD EPYC), summing to 20 s.", "Together these used 32 vCPU-minutes."]}}